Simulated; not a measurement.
{"formula": "Yb2O2S", "space_group": "P-3m1", "property": "dielectric response", "method": {"name": "PBEsol+U (U = 5.4 eV on Yb) perturbation theory, at 0 K, in its magnetic order", "program": "dft", "known_error": "In our tests of PBEsol on magnetic insulators, nearly all with a U, the electronic permittivity was typically 17% above the measured one (17 crystals, whose mean errors ran from 5 to 40%), and the static one typically 15% off, mostly too high, and at worst by about 43% (19, many measured at room temperature)."}, "notes": ["The indices and the reflectance, at normal incidence, hold well below the gap and above the vibrations, and the polarisability is by Clausius and Mossotti's relation. A single permittivity is a mean over directions, and the single index and the reflectance follow from the mean electronic permittivity. The principal indices are listed lowest first, and the birefringence is their spread.", "Tensors have x along a and y in the plane of a and b, and a Born tensor is that of the atom at its site's listed position, with a row for each direction of the field.", "The listed frequencies are harmonic, at Γ and transverse, with each degenerate set given once. Stability away from Γ wasn't calculated.", "The remaining notes are on the crystal's structure and ground state.", "r²SCAN binds trivalent Yb too weakly, by about 0.6 eV for each Yb atom beyond its usual error, and divalent YbCl₂ by 0.4, in our tests against measurement. It also puts Yb's filled 4f levels too high, which narrows the gap of a compound of divalent Yb or closes it.", "The ground state's two gaps alone don't show whether spin–orbit coupling has inverted the bands.", "Beside the open 4f shell of trivalent Ce, Eu or Yb, the gap in r²SCAN usually opens at the 4f levels, and was 4 to 8 times too narrow in our tests on five oxides.", "r²SCAN can choose the wrong magnetic order, or give one to a crystal that really has none."], "caution": "Some of these results are doubtful; see the notes after them.", "structure": {"cell": {"a": 3.726, "c": 6.475}, "sites": [["Yb", "2d", "1/3", "2/3", 0.2822], ["O", "2d", "1/3", "2/3", 0.6296], ["S", "1a", 0, 0, 0]], "relaxed_in": "r²SCAN", "starting_structure": "a calculated one from the Materials Project"}, "values": {"static_permittivity": 14.4, "electronic_permittivity": 5.94, "ionic_permittivity": 8.43, "refractive_index": 2.44, "principal_refractive_indices": [2.423, 2.423, 2.467], "birefringence": 0.044, "reflectance_below_the_gap": 0.175, "electronic_polarisability_Å3_per_formula_unit": 11.3, "static_permittivity_tensor": [[13.7, 0, 0], [0, 13.7, 0], [0, 0, 15.6]], "electronic_permittivity_tensor": [[5.87, 0, 0], [0, 5.87, 0], [0, 0, 6.09]], "born_charges_e": [{"site": "Yb", "mean": 3.75, "tensor": [[3.68, 0, 0], [0, 3.68, 0], [0, 0, 3.9]]}, {"site": "O", "mean": -2.65, "tensor": [[-2.6, 0, 0], [0, -2.6, 0], [0, 0, -2.76]]}, {"site": "S", "mean": -2.2, "tensor": [[-2.16, 0, 0], [0, -2.16, 0], [0, 0, -2.28]]}], "infrared_active_frequencies_cm-1": [206, 246, 387, 437], "permittivity_that_each_adds": [2.73, 2.52, 2.52, 0.66], "other_optical_frequencies_cm-1": [104, 182, 453, 473], "highest_polar_longitudinal_frequency_cm-1": 533}, "ground_state": {"method": "r²SCAN", "program": "dft", "energy_above_hull_meV_per_atom": 0, "magnetic_order": "antiferromagnetic", "kind_of_order_is_decided_in_this_method": false}, "notes_on_the_results": {"notes": ["In r²SCAN the gap is under 0.3 eV, so the crystal was relaxed again in PBEsol+U, with a U of 5.4 eV on Yb. These results are for that crystal, and the structure that is given is the one from which it began. The new cell is 2.3% smaller, and its gap on the k-mesh is 0.54 eV.", "The least direct gap is only 0.55 eV in PBEsol+U, whose gaps are usually too narrow, so the electronic permittivity and the figures that grow with it may be too large. In our tests r²SCAN's ε∞ was 7% above measurement in GaAs, but 29% in Cu₂O, whose band edge has d states.", "Of the 8.43 that the ions add to the mean permittivity, 2.73 comes from the vibration at 206 cm⁻¹ (kinetic energy 91% S), 2.52 from that at 246 cm⁻¹ (74% S, 14% Yb and 12% O) and 2.52 from that at 387 cm⁻¹ (92% O). The polar vibrations' mean frequency, weighted by what each adds and taken over inverse squares, is 258 cm⁻¹.", "The lowest optical vibration's kinetic energy is 98% Yb, and the highest one's 99% O.", "Spin–orbit coupling may invert the bands, and these values, which leave it out, could then be far off.", "With so narrow a gap the electronic permittivity can be far off.", "The structure's symmetry forbids piezoelectricity.", "The remaining notes are on the crystal's structure and ground state.", "The magnetic order is undecided, since the lowest states are too close to rank with confidence."]}, "run_times": {"this_property": ["PBEsol+U single point, 6 runs (10 atoms, spin-polarised): from 6 s (36 k-points, light settings) to 40 s (288 k-points) on 4 vCPUs (Intel Xeon), summing to 1.9 min.", "PBEsol+U search for the lowest filling of the orbitals, 2 runs (10 atoms, 36 k-points, spin-polarised, light settings): 6 to 54 s each on 4 vCPUs (Intel Xeon).", "PBEsol+U relaxation (10 atoms, 144 k-points, spin-polarised, 6 steps): 85 s on 4 vCPUs (Intel Xeon).", "PBEsol+U single point with band energies (10 atoms, 300 k-points, bands at 116 k-points, spin-polarised): 25 s on 16 vCPUs (Intel Xeon).", "PBEsol+U single point with band energies, 2 runs (10 atoms, 300 k-points, spin-polarised): 25 s (bands at 7 k-points) and 27 s (bands at 14 k-points) on 4 vCPUs (Intel Xeon).", "PBEsol+U DFPT Γ-point phonons, permittivity and Born charges with their ground state (10 atoms, 300 k-points, 400-point k-mesh for the field's response in a reduced basis, spin-polarised): 13 min on 16 vCPUs (Intel Xeon).", "Together these used 4.0 vCPU-hours."]}}